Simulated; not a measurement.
{"material": "amorphous Co₅₉Fe₃₀Nb₁₁", "nominal_atomic_percent": {"Co": 59.0, "Fe": 30.0, "Nb": 11.0}, "how_its_cells_were_made": "The learned potential PET-OMat-S 1.0 cooled 4 melts of about 100 atoms (starting temperature 1800 to 1900 K) at 14 to 45 K/ps, with its pressure corrected to DFT's, to 45% of their starting temperature, and then to 300 K in a few ps. VASP, in r²SCAN at one k-point, with collinear spin from a ferromagnetic start, then relaxed each glass's atoms and volume at 0 K. So fast a quench leaves more disorder than a real glass has, and the composition may really crystallise or unmix.", "cell": "Number 2 of 3. One cell's values scatter about the glass's.", "atoms_in_the_cell": {"Co": 59, "Fe": 30, "Nb": 11}, "structure": {"method": "A learned potential's quench, relaxed in r²SCAN by VASP.", "cubic_cell_side_angstrom": 10.636, "positions_angstrom": {"Co": [[7.88, 9.51, 3.31], [0.66, 0.26, 8.65], [0.22, 1.29, 6.48], [3.19, 4.25, 8.16], [9.26, 5.04, 8.5], [6.3, 10.05, 7.91], [4.8, 0.74, 5.42], [2.59, 2.35, 1.16], [0.59, 6.7, 9.56], [8.24, 8.78, 7.76], [0.02, 5.5, 1.01], [4.41, 9.09, 5.53], [7.3, 4.32, 6.7], [5.8, 3.34, 5.1], [9.07, 9.43, 1.2], [4.14, 4.62, 3.67], [0.68, 10.52, 4.65], [2.19, 1.98, 7.91], [4.43, 0.83, 7.95], [2.16, 6.92, 0.91], [9.01, 0.02, 5.25], [4.02, 2.62, 9.77], [6.47, 7.79, 9.13], [2.82, 6.51, 9.01], [3.4, 7.18, 6.52], [0.33, 2.98, 1.67], [1.13, 2.4, 10.02], [1.51, 8.4, 7.98], [6.5, 1.65, 6.82], [6.32, 3.46, 2.64], [5.05, 1.47, 1.01], [6.34, 7.92, 4.22], [9.5, 3.82, 10.44], [7.73, 6.48, 7.27], [2.11, 5.03, 2.31], [6.53, 5.8, 0.71], [10.26, 2.61, 8.2], [3.93, 2.63, 6.43], [1.54, 3.59, 6.36], [8.11, 6.0, 4.79], [0.9, 4.47, 8.73], [6.93, 5.17, 9.09], [3.65, 4.88, 5.92], [2.24, 1.55, 5.29], [4.7, 4.95, 9.93], [6.06, 7.96, 6.67], [10.33, 6.84, 5.1], [8.61, 2.27, 6.13], [10.63, 7.9, 0.85], [10.02, 8.81, 3.8], [3.19, 0.11, 1.51], [8.39, 4.9, 1.8], [2.17, 8.9, 10.26], [1.51, 1.24, 2.92], [1.78, 5.69, 4.7], [6.74, 9.98, 5.59], [8.75, 7.02, 2.65], [0.7, 6.86, 2.94], [10.09, 9.14, 9.45]], "Fe": [[8.76, 0.48, 7.84], [3.8, 8.52, 1.6], [2.42, 10.35, 6.77], [7.71, 9.7, 9.93], [1.87, 3.43, 3.93], [5.75, 5.82, 5.51], [9.99, 7.17, 7.52], [6.41, 1.18, 9.43], [1.45, 6.02, 7.02], [0.85, 0.36, 0.61], [7.99, 2.9, 8.5], [5.07, 6.07, 7.87], [4.38, 3.8, 1.33], [2.91, 0.49, 9.74], [7.21, 0.5, 1.35], [5.52, 3.39, 8.08], [4.3, 6.09, 1.65], [1.6, 8.29, 5.3], [8.4, 8.24, 5.46], [5.09, 9.94, 10.55], [9.74, 0.48, 2.64], [2.99, 10.2, 4.09], [8.04, 3.81, 4.25], [2.37, 4.57, 10.61], [4.57, 7.32, 10.3], [6.31, 5.76, 3.16], [8.71, 2.64, 2.1], [10.23, 2.25, 4.26], [10.45, 9.43, 6.69], [10.26, 4.72, 3.37]], "Nb": [[4.09, 8.83, 8.3], [7.25, 1.35, 3.96], [3.73, 7.3, 3.85], [8.61, 6.93, 10.2], [6.84, 3.26, 0.16], [1.4, 9.19, 2.42], [5.3, 10.04, 3.01], [4.15, 2.02, 3.41], [9.91, 4.48, 6.15], [6.64, 8.25, 1.39], [9.23, 1.27, 10.42]]}}, "density": {"method": "The volume that VASP's r²SCAN gave after the learned potential's quench.", "known_error": "Against 31 measured amorphous metals it was 3% high on average, and its root-mean-square error in a change was 9%.", "g_per_cm3": 8.52}}